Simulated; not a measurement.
{"formula": "Y2Zr8O19", "space_group": "P-4m2", "property": "surface energy and band edges", "of": {"face": "(0 0 1)", "terminations": ["O, with Zr at 1.08 Å, O at 2.19 Å and O at 2.53 Å beneath it as cut", "O, with Zr at 1.08 Å, O at 2.15 Å, O at 2.58 Å and Y at 3.60 Å beneath it as cut"]}, "method": {"name": "r²SCAN on a slab, with HSE06 for the band edges that are marked so", "program": "dft", "known_error": "In our tests on ten faces, ionisation energies were on average 0.4 eV off in HSE06 and 0.8 in r²SCAN, and up to 1.1 and 1.7 too low (MgO), and seven faces' affinities 0.3 and 0.4 eV off on average, and up to 0.9 and 1.2; the surface energy is untested."}, "notes": ["The band edges are the crystal's own, and leave out the face's states in the gap, which either side may hold.", "The cut breaks 30.5 Zr–O (2.35 Å) bonds per nm², for the two new faces together.", "The slab's two sides differ, so its energy and stress are their means, and any pair of numbers is in the order of the terminations.", "The slab is bare and stoichiometric. A learned potential (PET-OMat) chose its cut and starting positions, from which r²SCAN relaxed it, with its middle held. A reconstruction may have been missed.", "The remaining notes are on the crystal's structure and ground state.", "The gap in r²SCAN is typically 20 to 30% too narrow, by our tests."], "caution": "Some of these results are doubtful; see the notes after them.", "values": {"mean_surface_energy_J_per_m2": 1.51, "ionisation_energy_eV": [7.62, 7.76], "electron_affinity_eV": [4.91, 5.05], "ionisation_energy_hse06_eV": [8.4, 8.53], "electron_affinity_hse06_eV": [4.72, 4.85], "filled_surface_states_above_valence_top_eV": 0.25, "mean_tensile_surface_stress_averaged_over_directions_N_per_m": 1.8, "outer_atoms_move_out_from_slab_middle_A": [{"O": -0.01}, {"O": -0.14}]}, "structure": {"cell": {"a": 3.623, "c": 26.03}, "sites": [["Y", "2g", 0, 0.5, 0.4415], ["Zr", "2g", 0, 0.5, 0.0488], ["Zr", "2g", 0, 0.5, 0.2454], ["Zr", "2g", 0, 0.5, 0.6555], ["Zr", "2g", 0, 0.5, 0.8532], ["O", "1a", 0, 0, 0], ["O", "1b", 0.5, 0.5, 0], ["O", "1c", 0.5, 0.5, 0.5], ["O", "2e", 0, 0, 0.1017], ["O", "2e", 0, 0, 0.2028], ["O", "2e", 0, 0, 0.3031], ["O", "2e", 0, 0, 0.4022], ["O", "2f", 0.5, 0.5, 0.0942], ["O", "2f", 0.5, 0.5, 0.1898], ["O", "2f", 0.5, 0.5, 0.287], ["O", "2f", 0.5, 0.5, 0.3855]], "relaxed_in": "r²SCAN", "starting_structure": "a calculated one from the Alexandria database", "slab": {"atoms": 58, "thickness_A": 52.1, "surface_cell": {"a": 3.62, "b": 3.62, "gamma": 90.0}}}, "ground_state": {"method": "r²SCAN", "program": "dft", "energy_above_hull_meV_per_atom": 103, "magnetic_order": "none"}, "notes_on_the_results": {"notes": ["The surface stress isn't converged with thickness: a thinner slab gives 2.1 N/m.", "Another cut of this face gives 1.57 J/m², as the mean of its two sides."]}, "run_times": {"this_property": ["The learned potential PET-OMat, first guess at the structure, which DFT may not use (29 atoms): 10 s on 4 vCPUs (AMD EPYC).", "The learned potential PET-OMat, screening and relaxations of candidate slabs, 6 runs: from 2.0 min (at most 128 atoms, 1 face) to 11 min (at most 200 atoms, 6 faces) on 16 vCPUs (AMD EPYC), summing to 31 min.", "r²SCAN single point, 18 runs: from 17 s (58 atoms, 36 k-points, cell with vacuum) to 14 min (145 atoms, 45 k-points, cell with vacuum) on 16 vCPUs, summing to 64 min.", "r²SCAN single point, 9 runs (29 atoms): from 9 s (16 k-points, cell with vacuum) to 44 s (36 k-points, cell with vacuum) on 4 vCPUs, summing to 3.5 min.", "r²SCAN relaxation in a fixed cell, 4 runs (25 k-points, cell with vacuum): from 18 s (58 atoms, 5 steps) to 38 s (29 atoms, 6 steps) on 16 vCPUs, summing to 1.9 min.", "r²SCAN single point with band energies, 2 runs (58 atoms, 36 k-points, bands at 39 k-points, cell with vacuum): 33 to 34 s each on 16 vCPUs (AMD EPYC).", "r²SCAN single point with band energies, 2 runs (29 atoms, bands at 1 k-point): 19 s (32 k-points) and 21 s (49 k-points) on 4 vCPUs (Intel Xeon).", "HSE06 single point with band energies (29 atoms, 49 k-points, bands at 4 k-points): 81 s on 16 vCPUs (Intel Xeon).", "HSE06 single point, 2 runs (29 atoms, 16 k-points, cell with vacuum): 28 to 51 s each on 16 vCPUs.", "Together these used 27 vCPU-hours.", "These runs were for 7 cuts of its faces together."]}}